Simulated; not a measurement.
{"formula": "Na2SO4", "space_group": "Fddd", "property": "the electronic and static permittivities, Born charges and optical vibrations at Γ", "method": {"name": "the dielectric response, starting from the crystal as relaxed in r²SCAN+D3", "program": "our DFT code", "run_in": "r²SCAN+D3", "as_run": ["Our DFT code calculated the response to a field and the vibrations at Γ by perturbation theory in r²SCAN+D3, for the relaxed crystal."], "by_quantity": ["birefringence: r²SCAN+D3, of the electrons alone, at long wavelengths; in size", "refractive index: r²SCAN+D3, of the electrons alone, at long wavelengths"], "in_general": "Perturbation theory gives the electronic permittivity and, except in most magnets, the Born charges. Where it can't take the ground state's functional, another stands in. Harmonic vibrations give the ions' part. Against measurements, r²SCAN's electronic permittivity was typically 5% off (HSE06's 2%), at worst 31% high or 66% low, and the top frequency 3%. Across 120 crystals, r²SCAN's static permittivity was typically 4% off below 20, and 21% above. Our DFT code gives the electrons' response and force constants. A repeat uses VASP. Our own scripts take slopes where runs give only forces or Berry phases, impose symmetry and sum rules, find the modes, and apply Gonze and Lee's formulas."}, "notes": ["Our DFT code calculated the response to a field and the vibrations at Γ by perturbation theory in r²SCAN+D3, for the relaxed crystal."], "values": {"electronic_permittivity": 2.21, "static_permittivity": 5.1, "refractive_index": 1.486, "birefringence": 0.015, "lowest_optical_vibration_at_Γ_in_cm⁻¹": 85, "highest_vibration_at_Γ_without_the_longitudinal_shift_in_cm⁻¹": 1157, "highest_vibration_at_Γ_with_the_longitudinal_shift_in_cm⁻¹": 1208}, "structure": {"origin_choice": 2, "cell": {"a": 5.818, "b": 9.634, "c": 12.203}, "sites": [["Na", "16f", 0.125, 0.4409, 0.125], ["S", "8a", 0.125, 0.125, 0.125], ["O", "32h", 0.022, 0.2841, 0.4436]], "relaxed_in": "r²SCAN+D3", "starting_structure": "a measured one from the Crystallography Open Database"}, "notes_on_the_results": {"notes": ["Electronic permittivity ε∞, with the ions held: 2.19 along a, 2.23 along b and 2.20 along c, with a mean of 2.21. Well below the gap and above the vibrations, the mean gives a refractive index of 1.486, and the birefringence is 0.015.", "Born charges in e, as means over directions: Na +1.10, S +3.20, O −1.35 (principal values −2.07, −1.03 and −0.94).", "Static permittivity, with the ions free and the cell held: 5.11 along a, 6.20 along b and 3.94 along c, with a mean of 5.08. Of the 2.87 that the ions add to the mean, 0.77 comes from the vibration at 196 cm⁻¹ (kinetic energy 65% Na and 26% O), 0.60 from that at 148 cm⁻¹ (68% O and 28% Na) and 0.57 from that at 198 cm⁻¹ (56% O and 39% Na). The polar vibrations' mean frequency, weighted by what each adds and taken over inverse squares, is 202 cm⁻¹.", "Optical vibrations at Γ, without the longitudinal shift, run from 85 to 1157 cm⁻¹, and number 39. The lowest one's kinetic energy is 47% Na, 39% O and 14% S, and the highest one's 55% O and 45% S. With the field that a long polar wave brings, the highest frequency in any direction is 1208 cm⁻¹."]}, "run_times": {"this_calculation": ["Our DFT code, r²SCAN+D3 DFPT Γ-point phonons, permittivity and Born charges with their ground state (14 atoms, 63 k-points): 2.2 min on 16 vCPUs (Intel Xeon)."]}}